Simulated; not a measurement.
{"property": "hyperfine couplings of a paramagnetic defect, as ESR and ENDOR would see them", "host": "α-Al₂O₃", "formula": "Al2O3", "defect": "Y on a site of Al next to an interstitial O", "symbol": "Y_Al–O_i", "charge": 2, "spin_S": "1", "method": "Every coupling is calculated by DFT, and not measured, in the plane-wave PAW program VASP 6.6.1 (a patched build), with the tensors as in Szász, Hornos, Marsman and Gali (Phys. Rev. B 88, 075202). Each is under its method's name: the screened hybrid HSE06; DD-PBE0, an unscreened hybrid with a share of 1/ε∞ = 0.322 of exact exchange (with ε∞ from r²SCAN in our DFT code); the meta-GGA r²SCAN; or the GGA PBEsol. With less exact exchange a trapped carrier tends to spread further. The cell has 190 sites, on r²SCAN's lattice from our DFT code, with the Γ point alone, a cutoff of 400 eV and the PAW files Al_GW, O and Y_sv. The starting structure and the spin came from an earlier search over sites, shapes and spins, in r²SCAN and HSE06 in our DFT code. HSE06 relaxed it at that spin, aiming at forces under 0.05 eV/Å. Each method was then made self-consistent at that one structure and spin, from HSE06's orbitals. The contact term includes VASP's perturbative term for the core's polarisation at O, which VASP finds with a GGA's potential in every method. It leaves out the frozen core's polarisation at Al and Y. No zero-field splitting is given, since this method can't give one for spins on heavier atoms or on separate anions. The calculation is scalar-relativistic, with no spin–orbit coupling, and so has no g shift and no orbital term. It has no vibrations either. Nuclear spins, moments and abundances are from EasySpin's table, after Stone (IAEA INDC(NDS)-0658 and 0650).", "lab_check": "For nuclei other than transition-metal guests' own, the method passed its check against 73 measured couplings of 45 centres: HSE06's median error in a coupling's size was 7%, with 65 within 30%. DD-PBE0's was 7%, r²SCAN's 10% and PBEsol's 19%. HSE06's median error in 16 measured quadrupole couplings' sizes was 8%, and 58 of 71 centres had the point group of their source's model. Signs weren't checked, and many of the measured values were read from abstracts or from others' tables. Another 8 measured centres have no finished calculation.", "known_error": "In tests in HSE06 on a few centres, the largest coupling of the atom with the most spin changed by up to 7% in a cell twice as large (5 centres, in SiC, AlN, Si₃N₄ and HfO₂), by up to 3% with a higher cutoff and finer grids (9 centres), and by under 1% when relaxed further (10). In the first two of those tests, weaker couplings changed by up to 11% and 6%. All of those were at the Γ point. For five more centres in smaller cells of InGaZnO₄, In₂O₃ and ZnO, three of them at a mean-value point, the higher cutoff and finer grids changed none by over 4%. In narrower gaps the spin reaches further, and the errors are larger: for Se⁺ in Si, in PBEsol, 512 sites on a mesh changed the nearest Si's coupling by about 20%, and a weaker one by over a factor of two. Each PAW file was tested on a few small radicals or free ions, against all-electron X2C in PySCF in the same functional, with the coupling's operator by our own code. Each isotope below has VASP's error in a for the worst test with s-like spin, and for the worst with pure p or d spin, whose a comes from polarisation alone, where there was such a test. Those errors are percentages of the all-electron HSE06 value, and a positive one lies on the side away from zero. With p or d spin, much of r²SCAN's and PBEsol's difference from HSE06 in a is this error in the core's treatment, so b and the atoms' spins compare the functionals more fairly. The field gradients weren't tested in that way. Quadrupole couplings of B, Zn, Ga, Ge and In may be somewhat off. Searching 61 defects again, with three times the random moves, found a lower state at 7 of their 183 stable charges (4%).", "definitions": "Couplings are for H = S·A·I, with the state's whole spin S, and include the sign of the isotope's magnetic moment. The isotropic part a is the contact term. The axial part b is half of the dipolar principal value of largest size, so an axial tensor has a + 2b along its axis and a − b across it. At g = 2, 28.0 MHz splits a line by 1 mT. Vzz is the electric field gradient's principal value of largest size, and η is |Vxx − Vyy|/|Vzz|. In the methods other than HSE06, b and Vzz are from the principal values whose axes lie nearest to HSE06's. An atom's spin is the net spin, in electrons, of all the space that is nearer to it than to any other atom, so a vacancy's is shared among its neighbours. The parts by angular momentum are those within its PAW sphere, which misses much of a diffuse orbital and can take in some of a neighbour's. Places are in Å from the defect's middle. They and the axes are in the Cartesian frame of the primitive cell below. A small v is a vacancy.", "notes": ["The quadrupole coupling of Al may be somewhat too small, through its PAW file."], "structure_in_HSE06": {"in_words": "One Y lies 0.37 Å from a 6-fold site of Al, with 8 O at 2.07 to 2.96 Å. One O lies between the sites, with 1 O at 1.38 Å, 1 Al at 1.81 Å and 1 Y at 2.37 Å. Those two atoms are 2.37 Å apart. Of the host's other atoms, these have drawn apart: Al–O from 1.86 to 2.55 Å.", "atoms_as_element_x_y_z_spin": ["Y 0.81 0.87 0.04 0.00", "O -0.81 -0.87 -0.04 0.28", "O -0.42 -2.15 -0.40 0.05", "Al -1.77 -0.26 -1.46 0.01", "O 1.96 2.50 -0.49 0.00", "O 0.17 -0.61 1.77 0.58", "O 1.77 -0.91 -0.47 0.00", "O -1.28 1.28 -0.56 0.22", "O 0.10 2.16 1.77 0.00", "O 2.37 0.90 1.75 0.01", "Al 1.06 -2.10 0.91 0.00", "O -3.27 -0.56 -0.49 0.01", "O -2.22 -2.02 1.73 0.00", "O -3.13 2.35 -0.25 0.67"]}, "spin_on_all_atoms_by_element": {"HSE06": {"Al": -0.01, "O": 2.01, "Y": 0.0}, "DD-PBE0": {"Al": -0.02, "O": 2.01, "Y": 0.0}, "r²SCAN": {"Al": -0.01, "O": 2.0, "Y": 0.01}, "PBEsol": {"Al": 0.01, "O": 1.98, "Y": 0.01}}, "isotopes": {"¹⁷O": {"I": "5/2", "γ/2π_MHz/T": -5.774, "Q_barn": -0.0256, "natural_abundance_percent": 0.038, "tests_on_radicals": {"with s-like spin": {"all_electron_a_in_HSE06_MHz": -275, "VASP's_error_percent": {"HSE06": 3, "r²SCAN": 15, "PBEsol": 6}}, "with pure p spin": {"all_electron_a_in_HSE06_MHz": -58.8, "VASP's_error_percent": {"HSE06": 5, "r²SCAN": 69, "PBEsol": 19}}, "VASP's_error_in_b_in_HSE06_percent": 2}}, "⁸⁹Y": {"I": "1/2", "γ/2π_MHz/T": -2.095, "natural_abundance_percent": 100.0, "tests_on_radicals": {"with pure d spin": "none", "with s-like spin": {"all_electron_a_in_HSE06_MHz": -782, "VASP's_error_percent": {"HSE06": 3, "r²SCAN": 4, "PBEsol": 3}}, "VASP's_error_in_b_in_HSE06_percent": 8}}, "²⁷Al": {"I": "5/2", "γ/2π_MHz/T": 11.103, "Q_barn": 0.1466, "natural_abundance_percent": 100.0, "tests_on_radicals": {"with s-like spin": {"all_electron_a_in_HSE06_MHz": 640, "VASP's_error_percent": {"HSE06": -1, "r²SCAN": -5, "PBEsol": 0}}, "with pure p spin": {"all_electron_a_in_HSE06_MHz": -118, "VASP's_error_percent": {"HSE06": 4, "r²SCAN": 11, "PBEsol": -4}}, "VASP's_error_in_b_in_HSE06_percent": 0}}}, "about_the_shells": "No symmetry was imposed on the runs. The approximate point group has those of the crystal's operations that keep the nearby atoms within 0.07 Å (0.2 Å in a flexible network, if its bonds match), and the main spins and their couplings within 15%, in HSE06 or on a mesh if one was run. Spins and tensors are averaged over it, since the supercell and its k-point often have less symmetry than the defect. Where they split like nuclei by more than that, the group found is too low. A shell is the nuclei of one element that lie about as far from the defect's middle and whose principal values match within about 5% of the largest, by symmetry or by chance. Its values are their mean, and its place, neighbours and axis are those of one of them. Only the defect's own atoms, those with the most spin and the most strongly coupled are given, and none that lies nearly as close to the defect's image in the next cell. The values are for one frozen structure, whose spin can be gathered on fewer atoms than ESR finds. A real centre that hops or tunnels between like distortions shows their average, and one on another of the host's sites may differ.", "approximate_point_group": "C1", "shells": [{"nucleus": "¹⁷O", "count": 1, "role": "the defect's own", "place_Å": "-0.81 -0.87 -0.04", "from_the_nearest_atom_with_the_most_spin_Å": 3.97, "neighbours": "1 O at 1.38 Å, 1 Al at 1.81 Å and 1 Y at 2.37 Å", "spin_on_each_atom": {"HSE06": 0.284, "DD-PBE0": 0.273, "r²SCAN": 0.288, "PBEsol": 0.288}, "spin_in_its_sphere_in_HSE06": {"s": 0.016, "p": 0.257}, "isotropic_a_MHz": {"HSE06": -63.2, "DD-PBE0": -67.2, "r²SCAN": -61.8, "PBEsol": -45.7}, "core's_part_of_a_in_HSE06_MHz": 21.4, "axial_b_MHz": {"HSE06": -25.7, "DD-PBE0": -24.8, "r²SCAN": -25.9, "PBEsol": -24.7}, "principal_values_in_HSE06_MHz": [-115, -37.9, -37.1], "axis_of_b_in_HSE06": "0.42 0.02 0.91", "quadrupole_coupling_eQVzz/h_MHz": {"HSE06": -17.2, "DD-PBE0": -17.4, "r²SCAN": -17.2, "PBEsol": -16.5}, "η_in_HSE06": 0.71}, {"nucleus": "⁸⁹Y", "count": 1, "role": "the defect's own", "place_Å": "0.81 0.87 0.04", "from_the_nearest_atom_with_the_most_spin_Å": 4.21, "neighbours": "8 O at 2.07 to 2.96 Å", "spin_on_each_atom": {"HSE06": 0.004, "DD-PBE0": 0.003, "r²SCAN": 0.005, "PBEsol": 0.008}, "spin_in_its_sphere_in_HSE06": {"s": 0.001, "p": 0.007, "d": 0.004, "f": 0.002}, "isotropic_a_MHz": {"HSE06": -3.0, "DD-PBE0": -2.69, "r²SCAN": -3.82, "PBEsol": -3.07}, "axial_b_MHz": {"HSE06": -1.18, "DD-PBE0": -1.08, "r²SCAN": -1.37, "PBEsol": -1.54}, "principal_values_in_HSE06_MHz": [-5.37, -2.1, -1.53], "axis_of_b_in_HSE06": "0.86 -0.26 0.43"}, {"nucleus": "¹⁷O", "count": 1, "role": "the one with the most spin in HSE06", "place_Å": "-3.13 2.35 -0.25", "neighbours": "3 Al at 1.88 to 2.00 Å and 1 O at 2.16 Å", "spin_on_each_atom": {"HSE06": 0.674, "DD-PBE0": 0.71, "r²SCAN": 0.608, "PBEsol": 0.523}, "spin_in_its_sphere_in_HSE06": {"s": 0.011, "p": 0.572}, "isotropic_a_MHz": {"HSE06": -25.9, "DD-PBE0": -28.9, "r²SCAN": -43.0, "PBEsol": -14.3}, "core's_part_of_a_in_HSE06_MHz": 46.2, "axial_b_MHz": {"HSE06": -54.6, "DD-PBE0": -57.3, "r²SCAN": -49.8, "PBEsol": -41.9}, "principal_values_in_HSE06_MHz": [-135, 28.8, 28.7], "axis_of_b_in_HSE06": "0.73 -0.45 -0.51", "quadrupole_coupling_eQVzz/h_MHz": {"HSE06": -11.1, "DD-PBE0": -11.9, "r²SCAN": -9.7, "PBEsol": -7.73}, "η_in_HSE06": 0.29}, {"nucleus": "¹⁷O", "count": 1, "place_Å": "0.17 -0.61 1.77", "from_the_nearest_atom_with_the_most_spin_Å": 4.87, "neighbours": "3 Al at 1.90 to 2.17 Å, 1 O at 2.08 Å and 1 Y at 2.35 Å", "spin_on_each_atom": {"HSE06": 0.576, "DD-PBE0": 0.615, "r²SCAN": 0.511, "PBEsol": 0.445}, "spin_in_its_sphere_in_HSE06": {"s": 0.01, "p": 0.492}, "isotropic_a_MHz": {"HSE06": -25.6, "DD-PBE0": -28.7, "r²SCAN": -37.3, "PBEsol": -13.7}, "core's_part_of_a_in_HSE06_MHz": 40.0, "axial_b_MHz": {"HSE06": -47.2, "DD-PBE0": -50.3, "r²SCAN": -42.1, "PBEsol": -35.4}, "principal_values_in_HSE06_MHz": [-120, 21.6, 21.6], "axis_of_b_in_HSE06": "0.51 -0.09 0.85", "quadrupole_coupling_eQVzz/h_MHz": {"HSE06": -8.77, "DD-PBE0": -9.64, "r²SCAN": -7.25, "PBEsol": -5.61}, "η_in_HSE06": 0.41}, {"nucleus": "¹⁷O", "count": 1, "place_Å": "-1.28 1.28 -0.56", "from_the_nearest_atom_with_the_most_spin_Å": 2.16, "neighbours": "3 Al at 1.80 to 1.89 Å and 1 Y at 2.21 Å", "spin_on_each_atom": {"HSE06": 0.219, "DD-PBE0": 0.207, "r²SCAN": 0.226, "PBEsol": 0.227}, "spin_in_its_sphere_in_HSE06": {"s": 0.008, "p": 0.192}, "isotropic_a_MHz": {"HSE06": -25.3, "DD-PBE0": -27.0, "r²SCAN": -28.1, "PBEsol": -17.7}, "core's_part_of_a_in_HSE06_MHz": 15.7, "axial_b_MHz": {"HSE06": -18.9, "DD-PBE0": -18.1, "r²SCAN": -19.2, "PBEsol": -18.3}, "principal_values_in_HSE06_MHz": [-63.0, -6.58, -6.15], "axis_of_b_in_HSE06": "0.90 -0.44 -0.06", "quadrupole_coupling_eQVzz/h_MHz": {"HSE06": 3.04, "DD-PBE0": 2.97, "r²SCAN": 2.95, "PBEsol": 2.76}, "η_in_HSE06": 0.89}, {"nucleus": "¹⁷O", "count": 1, "place_Å": "-4.59 2.15 1.74", "from_the_nearest_atom_with_the_most_spin_Å": 2.48, "neighbours": "4 Al at 1.87 to 1.99 Å", "spin_on_each_atom": {"HSE06": 0.061, "DD-PBE0": 0.053, "r²SCAN": 0.08, "PBEsol": 0.094}, "spin_in_its_sphere_in_HSE06": {"s": 0.002, "p": 0.055}, "isotropic_a_MHz": {"HSE06": -4.67, "DD-PBE0": -5.06, "r²SCAN": -6.28, "PBEsol": -2.89}, "core's_part_of_a_in_HSE06_MHz": 4.58, "axial_b_MHz": {"HSE06": -5.61, "DD-PBE0": -4.98, "r²SCAN": -7.02, "PBEsol": -7.68}, "principal_values_in_HSE06_MHz": [-15.9, 0.98, 0.9], "axis_of_b_in_HSE06": "-0.61 -0.17 0.77", "quadrupole_coupling_eQVzz/h_MHz": {"HSE06": 1.66, "DD-PBE0": 1.8, "r²SCAN": 1.29, "PBEsol": 1.12}, "η_in_HSE06": 0.7}, {"nucleus": "¹⁷O", "count": 1, "place_Å": "-0.42 -2.15 -0.40", "from_the_nearest_atom_with_the_most_spin_Å": 5.26, "neighbours": "1 O at 1.38 Å and 3 Al at 1.88 to 2.04 Å", "spin_on_each_atom": {"HSE06": 0.046, "DD-PBE0": 0.036, "r²SCAN": 0.062, "PBEsol": 0.075}, "spin_in_its_sphere_in_HSE06": {"s": 0.001, "p": 0.037}, "isotropic_a_MHz": {"HSE06": -2.52, "DD-PBE0": -2.39, "r²SCAN": -4.62, "PBEsol": -2.17}, "core's_part_of_a_in_HSE06_MHz": 3.42, "axial_b_MHz": {"HSE06": -5.5, "DD-PBE0": -4.81, "r²SCAN": -6.63, "PBEsol": -7.15}, "principal_values_in_HSE06_MHz": [-13.5, 3.87, 2.1], "axis_of_b_in_HSE06": "0.38 0.15 0.91", "quadrupole_coupling_eQVzz/h_MHz": {"HSE06": -16.4, "DD-PBE0": -16.7, "r²SCAN": -16.2, "PBEsol": -15.2}, "η_in_HSE06": 0.07}, {"nucleus": "²⁷Al", "count": 1, "place_Å": "-1.77 -0.26 -1.46", "from_the_nearest_atom_with_the_most_spin_Å": 3.19, "neighbours": "6 O at 1.80 to 2.04 Å", "spin_on_each_atom": {"HSE06": 0.011, "DD-PBE0": 0.011, "r²SCAN": 0.012, "PBEsol": 0.014}, "spin_in_its_sphere_in_HSE06": {"s": 0.002, "p": 0.007, "d": 0.006}, "isotropic_a_MHz": {"HSE06": 6.98, "DD-PBE0": 6.78, "r²SCAN": 6.8, "PBEsol": 8.34}, "axial_b_MHz": {"HSE06": 2.13, "DD-PBE0": 2.01, "r²SCAN": 2.15, "PBEsol": 2.26}, "principal_values_in_HSE06_MHz": [11.2, 5.36, 4.33], "axis_of_b_in_HSE06": "0.58 -0.45 0.67", "quadrupole_coupling_eQVzz/h_MHz": {"HSE06": -5.6, "DD-PBE0": -5.68, "r²SCAN": -5.46, "PBEsol": -5.64}, "η_in_HSE06": 0.76}], "agreement_between_methods": {"about": "Each is against HSE06. The overlap is 1 − Σ|s − s′|/Σ(|s| + |s′|) over all atoms, and is 1 where their spins are the same. The counts and the mean are over the shells above that have a principal value of 5 MHz or more in HSE06, and the mean is of the changes' sizes, in the principal value whose axis lies nearest to that of HSE06's largest.", "DD-PBE0": {"overlap_of_the_atoms'_spins": 0.96, "shells_with_the_same_sign_of_a": "8 of 8", "same_strongest_shell": true, "mean_change_in_the_largest_principal_value_percent": 6}, "r²SCAN": {"overlap_of_the_atoms'_spins": 0.93, "shells_with_the_same_sign_of_a": "8 of 8", "same_strongest_shell": true, "mean_change_in_the_largest_principal_value_percent": 12}, "PBEsol": {"overlap_of_the_atoms'_spins": 0.86, "shells_with_the_same_sign_of_a": "8 of 8", "same_strongest_shell": true, "mean_change_in_the_largest_principal_value_percent": 19}}, "host_crystal": {"space_group": "R-3c", "primitive_cell_Å": ["-4.7596 0.0000 0.0000", "2.3798 -4.1219 0.0000", "-2.3798 1.3740 4.3321"], "supercell_matrix": [[-2, -3, -1], [0, 2, -1], [3, 0, -1]], "nearest_image_Å": 12.7}, "run_times": ["a rough start in PBEsol or PBEsol+U, an HSE06 relaxation, and the couplings in HSE06 and then in the three other methods, in VASP (191 atoms): 8,446 s on 16 vCPUs (AMD EPYC)."]}